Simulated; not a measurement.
{"formula": "AgTaS3", "space_group": "P2_1/m", "property": "refractive index and optical absorption", "method": {"name": "r²SCAN+rVV10 by independent particles, moved to HSE06's gap, without excitons, local fields, phonons or spin–orbit coupling", "program": "dft", "known_error": "In our tests on 54 crystals with direct gaps over 1.2 eV, it missed the refractive index measured below the gap by 3% on average, while Abbe numbers were about a quarter too high, and absorption near the edge was often only half the measured."}, "notes": ["The onsets share the error of HSE06's gap. In our tests on nine compounds of Cu with an early transition metal, HSE06 was usually too wide, by 0.3 eV on average, and in two such oxides of Ag it was within 0.25.", "Coordinates of k are in the reciprocal axes of the conventional cell.", "The remaining notes are on the crystal's structure and ground state.", "r²SCAN+rVV10 puts Cu's and Ag's filled d levels too high, so such a compound's gap is typically 0.6 to 1.1 eV too narrow, and can close."], "caution": "Some of these results are doubtful; see the notes after them.", "values": {"refractive_index_at_long_wavelengths": 3.55, "electronic_permittivity": 12.6, "refractive_index_at_589_nm": 3.38, "refractive_index_at_589_nm_by_polarisation": {"at 15° from c": 3.26, "along b": 3.47, "at 27° from a": 3.43}, "birefringence_at_long_wavelengths": 0.575, "birefringence_at_589_nm": 0.21, "abbe_number": null, "onset_of_direct_absorption_at_1_per_μm_eV": 0.82, "onset_above_band_gap_eV": 0.1, "onset_of_direct_absorption_at_10_per_μm_eV": 1.51, "direct_absorption_at_589_nm_per_μm": 24, "efficiency_of_an_ideal_solar_cell_0.5_μm_thick_by_direct_absorption_percent": 21.7}, "structure": {"cell": {"a": 7.079, "b": 3.269, "c": 8.549, "beta": 102.12}, "sites": [["Ag", "2e", 0.0254, 0.25, 0.1618], ["Ta", "2e", 0.4052, 0.25, 0.7669], ["S", "2e", 0.3644, 0.25, 0.3], ["S", "2e", 0.6771, 0.25, 0.0321], ["S", "2e", 0.811, 0.25, 0.3915]], "relaxed_in": "r²SCAN+rVV10", "starting_structure": "a calculated one from the Alexandria database"}, "ground_state": {"method": "r²SCAN+rVV10", "program": "dft", "energy_above_hull_meV_per_atom": 54, "magnetic_order": "none"}, "notes_on_the_results": {"notes": ["Every transition is moved up by 0.38 eV, which makes the least direct gap 0.71 eV, as in HSE06. That is also its band gap.", "The transition across r²SCAN+rVV10's least direct gap, at the zone-boundary point k = (0.5, 0, 0), is forbidden or nearly so: its Kane energy 2|p|²/m is under 0.01 eV. The first transition at that point whose mean Kane energy is 1 eV or more lies 0.88 eV higher.", "Some polarisation reaches 1 per μm at 0.75 eV, and at 1.36 eV all of them do, a spread of 0.61 eV. The first polarisation lies along b and the last at 12° from a, 90° apart.", "Up to 8 eV, the mean ε₂, smoothed by 0.1 eV, has 5 peaks, of which the lowest in energy and the most prominent are 9.6 at 1.9 eV, 8.6 at 2.5 eV, 9.4 at 3.3 eV and 11 at 4.7 eV.", "Light of 589 nm lies above the direct gap, so the index there is the real part of a complex one, which we haven't tested and which can change fast with the wavelength. The mean index doesn't rise from 656 nm to 486, where it is 3.76 and 3.34, so it has no Abbe number.", "Sunlight (AM1.5G) offers 60.1 mA/cm² above the band gap of 0.71 eV, of which a film 500 nm thick on a mirror, with no reflection at its front, absorbs 54.4. With only the radiative loss of a perfect absorber with that gap, a film's efficiency would be 21.7%. That is as uncertain as the absorption near the edge.", "The shift exceeds the gap that it corrects, so the strength of the absorption near the edge is uncertain. Local fields would lower the index and the absorption most for light polarised perpendicular to its layers. In our tests on four layered semiconductors, that index less the one within the layers was 0.2 to 0.6 too high, so a large birefringence may be half the real one, and a small one many times too small or of the wrong sign.", "The remaining notes are on the crystal's structure and ground state.", "The crystal's relaxation began in space group P-1 with 10 atoms in the primitive cell, and ended within 0.03 Å of the higher symmetry of space group P2_1/m.", "The crystal lies 54 meV per atom above another structure of this formula, a measured one (COD 1509528) in space group Cmcm."]}, "run_times": {"this_property": ["HSE06 single point with band energies (10 atoms, 96 k-points, bands at 8 k-points): 19 s on 16 vCPUs (AMD EPYC).", "HSE06 single point (10 atoms, 96 k-points): 25 s on 16 vCPUs (AMD EPYC).", "r²SCAN+rVV10 single point with independent-particle optics (10 atoms, 180 k-points, 90-point k-mesh for the optics, 99 bands, k·p interpolation between the k-points): 20 s on 16 vCPUs (AMD EPYC).", "r²SCAN+rVV10 single point with independent-particle optics (10 atoms, 180 k-points, 1 k-point for the optics, 23 empty bands): 20 s on 16 vCPUs (Intel Xeon).", "Together these used 22 vCPU-minutes."]}}